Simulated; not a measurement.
{"formula": "CaFeF5", "space_group": "P2_1/c", "property": "lattice thermal conductivity", "of": {"temperature_K": 600}, "method": {"name": "the phonons' Boltzmann equation with three-phonon, four-phonon and isotope scattering but none by spins, and wave-like tunnelling between branches, on forces from r²SCAN+U", "program": "The DFT code, phono3py 4.13 and FourPhonon 1.3, with our own scripts for the force constants", "known_error": "In our tests near 300 K, some in PBEsol, crystals that were too anharmonic for this method or had imaginary modes came out at 0.3 to 4 times the measured value."}, "notes": ["The forces are those of the antiferromagnetic state that was calculated, at 0 K. Heat that the spins carry is left out, and so is their scattering of phonons. That scattering would lower the lattice's part, above all where the spins are disordered. In our test at 300 K, MnF₂, MnO and MnTe, and NiO and Fe₂O₃ with a U, came out at 0.7 to 1.4 times their measured conductivities, but Cr₂O₃ at 3.4 times.", "An element's sites are numbered in the order in which the structure lists them.", "Wavevectors q are in the reciprocal axes of the conventional cell.", "The remaining notes are on the crystal's structure and ground state.", "In our tests on five chlorides and bromides, the gap in r²SCAN with a U was up to 1.5 eV too narrow. We have tested no fluoride, whose gap may be several eV too narrow.", "r²SCAN+U can choose the wrong magnetic order, or give one to a crystal that really has none."], "caution": "Some of these results are doubtful; see the notes after them.", "structure": {"cell": {"a": 5.494, "b": 10.118, "c": 7.601, "beta": 109.8}, "sites": [["Ca", "4e", 0.0308, 0.02, 0.2549], ["Fe", "4e", 0.3934, 0.2457, 0.6], ["F", "4e", 0.104, 0.1196, 0.5551], ["F", "4e", 0.1434, 0.1117, 1.0036], ["F", "4e", 0.3254, 0.64, 0.3615], ["F", "4e", 0.3467, 0.2023, 0.3371], ["F", "4e", 0.3867, 0.6004, 0.8089]], "relaxed_in": "r²SCAN+U (U = 2.5 eV on Fe)", "starting_structure": "a calculated one from the Open Quantum Materials Database"}, "values": {"conductivity_W_per_m_K": null}, "ground_state": {"method": "r²SCAN+U", "program": "dft", "energy_above_hull_meV_per_atom": 15, "magnetic_order": "antiferromagnetic"}, "notes_on_the_results": {"notes": ["The conductivity isn't settled, since at 600 K the calculated widths of its phonons are on average 15.4% of their frequencies, counting none as over 100%, and we trust this perturbation theory only up to 8%. Without four-phonon scattering, whose calculated rates are unsure once they are so high, the mean width would be 8.0%. The fitted force constants give no imaginary phonon.", "The solution itself came to 1.28 W/(m K), as a mean over directions. That and the figures below may be far off, and count as no values. In our tests, crystals that were too anharmonic mostly came out at 0.4 to 0.9 times their measured conductivities, but CuI at 4 times. The force constants were fitted to the forces in 70 randomly displaced supercells, with Born charges found by perturbation theory with PBEsol+U, on the crystal as relaxed in that, with a U of 3.5 eV on Fe.", "By direction, the solution came to 1.25 W/(m K) along a, 1.28 along b and 1.29 along c.", "The heat capacity is 2.79 MJ/(m³ K). In displacements as large as classical thermal motion's, the cubic forces are 28% of the harmonic ones. The strongest bonds set that figure, which says little of a loosely held atom. Over all the modes, most of which carry little heat, the phonons' widths are on average 15.4% of their frequencies, and would be 8.0% without four-phonon scattering. Four-phonon collisions make 39% of the scattering of those that carry the heat.", "Half of the heat is carried by phonons below 66 cm⁻¹, and nine tenths below 418, in a spectrum that reaches 654. Half is carried by free paths of over 0.78 nm, in modes that hold 1.7% of the heat capacity. Half is carried by phonons that are faster than 2.0 km/s, and half by those that live longer than 0.44 ps. These medians follow whichever modes still carry the heat, so more scattering can raise them.", "By frequency, in steps of 50 cm⁻¹ from zero, the shares of the heat are 44, 12, 9, 6, 7, 5, 4, 3, 3 and 2%, with 5% above 500. By branch, counted from the lowest at each wavevector, the first 6 carry 30, 16, 4, 1, 1 and 1%, and the other 78 together 48%.", "These are the 8 modes with the largest shares of the heat on this mesh of 225 wavevectors, each with its number of equivalent wavevectors, its frequency, speed and lifetime, and their joint share: branch 1 at q = (0, 1/5, 0), ×2, 21 cm⁻¹, 3.2 km/s, 12 ps, 4.5%; branch 2 at q = (1/9, 1/5, 0), ×4, 25 cm⁻¹, 2.8 km/s, 7.1 ps, 4.0%; branch 1 at q = (0, 0, 1/5), ×2, 24 cm⁻¹, 3.1 km/s, 6.8 ps, 3.4%; branch 1 at q = (1/9, 0, 0), ×2, 14 cm⁻¹, 2.0 km/s, 19 ps, 3.0%; branch 1 at q = (1/9, 2/5, 0), ×4, 40 cm⁻¹, 4.0 km/s, 2.7 ps, 2.7%; branch 1 at q = (1/9, 1/5, 0), ×4, 19 cm⁻¹, 2.0 km/s, 8.0 ps, 2.3%; branch 2 at q = (1/9, 0, 0), ×2, 31 cm⁻¹, 3.9 km/s, 2.9 ps, 1.8%; branch 1 at q = (0, 1/5, 1/5), ×4, 31 cm⁻¹, 3.2 km/s, 2.0 ps, 1.8%. The modes nearest Γ also stand for the longer waves that the mesh misses, so their shares, and those of the lowest frequencies, depend on the mesh. The four-phonon rates are sampled at random, so the lifetime and share of a mode that is scattered mostly that way can be far off.", "It would be 30% higher without four-phonon scattering, the same with one isotope of each element, and the same by relaxation times, which treat every collision as resisting the flow. Tunnelling between modes gives 71% of it, or 0.91 W/(m K), which is left out of the shares of the heat above. Our own correction for the longest sound waves, which phono3py's mesh samples poorly, gives 4% of the conductivity. In grains of 100 nm, whose walls scatter every phonon, it is 1.25 W/(m K), or 98% as much. That includes 0.91 W/(m K) of tunnelling, which was calculated again with the walls' scattering added to the modes' widths. Of the heat in those grains, tunnelling aside, half is carried below 81 cm⁻¹ and nine tenths below 426, and the lowest three branches carry 46%. With tunnelling, the conductivity within such a grain is 1.23 W/(m K) along a, 1.25 along b and 1.28 along c. Tunnelling isn't calculated again for the mean values without four-phonon scattering and with one isotope of each element, but is held at 0.91 W/(m K).", "By the fitted force constants, the lowest optical mode at Γ is 53 cm⁻¹, with 93% of its kinetic energy on F (34% on F3 and 31% on F5); and the lowest mode of the waves that double the cell, at q = (1/2, 0, 0), is 50 cm⁻¹, moving the atoms mostly along c, with 42% of its kinetic energy on F (12% on F1 and 11% on F2), 32% on Fe and 27% on Ca. A mode can be low because its atoms are heavy, so these shares needn't show which atom is held most loosely.", "At 600 K its phonons are strongly damped. Heat then also shifts their frequencies, which is left out, and can change the value by a third or more.", "A separate calculation of its harmonic spectrum, by frozen waves, found no imaginary mode at its own wavevectors.", "The remaining notes are on the crystal's structure and ground state.", "The crystal's relaxation moved far from the starting structure."]}, "run_times": {"this_property": ["Drawing of randomly displaced supercells: 3 s on 4 vCPUs (AMD EPYC).", "r²SCAN+U single point, 74 runs (spin-polarised): from 16 s (84 atoms, 3 k-points) to 2.8 min (140 atoms, 6 k-points) on 16 vCPUs, summing to 60 min.", "PBEsol+U single point (28 atoms, 24 k-points, spin-polarised): 54 s on 4 vCPUs (Intel Xeon).", "PBEsol+U single point (28 atoms, 108 k-points, spin-polarised): 41 s on 16 vCPUs (Intel Xeon).", "PBEsol+U relaxation (28 atoms, 24 k-points, spin-polarised, 5 steps): 24 s on 16 vCPUs (Intel Xeon).", "PBEsol+U single point with band energies, 2 runs (28 atoms, 108 k-points, spin-polarised): 43 s (bands at 77 k-points) and 53 s (bands at 30 k-points) on 16 vCPUs.", "PBEsol+U DFPT permittivity and Born charges with their ground state (28 atoms, 40 k-points, further k-points of its own for the field's response, spin-polarised): 1.8 min on 16 vCPUs (Intel Xeon).", "phono3py and FourPhonon, phonon Boltzmann transport with three-phonon scattering and randomly sampled four-phonon processes, after a fit of force constants to given forces (28 atoms, 225 three-phonon q-points): 12 min on 16 vCPUs (AMD EPYC).", "Together these used 20 vCPU-hours."]}}